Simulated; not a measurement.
{"material": "amorphous Nb₂O₅ on Ga₂AsP", "family": "amorphous insulators on silicon, germanium and other cubic channels", "design": {"channel": "Ga2AsP", "host": "Nb", "guest": null, "share": 0.5, "nitrogen": 0}, "what": "one periodic stack of amorphous Nb₂O₅ and Ga₂AsP(001), with two interfaces", "formula": "Ga48Nb34As20O97P20", "method": "A stack is periodic, with two abrupt interfaces on Ga₂AsP(001), and has no native oxide, interlayer, hydrogen or fixed charge. Both of the channel's faces end in Ga. The insulator has just enough extra anions to take the electrons of the faces' cut bonds. The channel is an unstrained, ordered cell of eight atoms, and not a random alloy. The insulator was melted and quenched between the faces by the learned potential PET-MAD, with every mass set to 25 u, under restraints that keep the channel whole, its back bonds free of anions, the anions apart and the film unpolarised. Then r²SCAN relaxed it for up to about eight steps at one k-point, with the channel's inner planes held, and lined up the two sides by the potentials at their atoms. The insulator's edges are medians over 6 cells of the glass alone, which PET-MAD quenched and r²SCAN relaxed. They are from PBE0 with 1/ε∞ of exact exchange, in one snapshot of PET-MAD's zero-point and 300 K vibrations. The channel's edges are HSE06's at r²SCAN's lattice, with the valence edge raised as spin–orbit coupling raises r²SCAN's. The code is our DFT code, but for the channel's lattice and spin–orbit shift and the glass's ε∞, which are VASP's.", "check_against_measurements": {"summary": "This method failed its check, against internal photoemission from one group on 12 channels and photoemission from seven groups on silicon. Between channels, a change in the insulator's conduction edge over the channel's valence edge was 0.68 eV off (root mean square), where 0.5 was allowed and predicting no change gives 0.70. A change of insulator was 0.69 eV off for electrons, against 0.64, and 0.87 for holes, against 0.92. Without silica, both were about twice as far off as predicting no change. Against internal photoemission, the conduction edges of insulators other than silica lay 0.5 eV too low on silicon, on average, and 0.5 eV too high on germanium. Barriers for holes were 0.7 eV too high on average, and Al₂O₃'s and HfO₂'s on silicon 0.9 to 2.3 eV too high. Nine of the alloy channels weren't compared, SiGe among them. The channel's gap, which the barrier for electrons subtracts, is unchecked, as are the density, the permittivity and the bonds.", "properties": {}}, "caveats": ["The potential feels no long-range field, and it sets where the ions near the interface end up, and so the interface's dipole. Melting eight pairs again in r²SCAN moved their mean barriers by up to 0.7 eV, and the standard errors leave that out.", "A stack has a gap if r²SCAN gives it over 0.3 eV at its one k-point. The others are averaged in, and the mean is unsound if they are the majority.", "By our own rule, a cell is partly crystallised if its cations' strongest Bragg peak is over half a perfect crystal's. Glassy ones have 0.15 to 0.4 of it, and some lie between.", "The hybrid's gaps of these glasses can miss those of real films by about 2 eV either way. Silica's is 9.9 eV against a measured 8.9 (Afanas'ev and Stesmans, 2000)."], "this_stack": {"electron_barrier_ev": 0.291, "hole_barrier_ev": 3.162, "r2scan_gap_at_one_k_point_ev": 1.44}, "mean_of_all_stacks": {"electron_barrier_ev": 0.111, "hole_barrier_ev": 3.342, "percent_with_a_gap": 90.0}, "partly_crystallised": false, "strongest_bragg_peak_of_the_cations": 0.255, "mean_atom_of_the_channel_faces": {"bonds_to_insulator_anions": 1.938, "bonds_to_insulator_cations": 0.0, "bonds_along_the_face": 0.0, "share_with_under_four_bonds": 0.125}, "largest_force_left_ev_angstrom": 0.069, "quench_ps": 14.4, "structure_from_learned_potential": {"lattice_angstrom": [[11.115, 0.0, 0.0], [0.0, 11.115, 0.0], [0.0, 0.0, 37.005]], "sites_fractional": [["Ga", 0.9795, 0.9785, 0.3812], ["Ga", 0.285, 0.2953, 0.3742], ["Ga", 0.0044, 0.5331, 0.3816], ["Ga", 0.2231, 0.7305, 0.379], ["Ga", 0.5243, 0.028, 0.3632], ["Ga", 0.7146, 0.2276, 0.3734], ["Ga", 0.4983, 0.4836, 0.3707], ["Ga", 0.7811, 0.7869, 0.3654], ["P", 0.1199, 0.3841, 0.3428], ["As", 0.3644, 0.1317, 0.3355], ["P", 0.1213, 0.875, 0.3415], ["As", 0.3743, 0.6306, 0.3402], ["P", 0.6227, 0.3669, 0.3335], ["As", 0.8791, 0.127, 0.3419], ["P", 0.6224, 0.8728, 0.3347], ["As", 0.8738, 0.6218, 0.3362], ["Ga", 0.0075, 0.2527, 0.3031], ["Ga", 0.239, 0.9954, 0.301], ["Ga", 0.0072, 0.7517, 0.3007], ["Ga", 0.2446, 0.5029, 0.3025], ["Ga", 0.5015, 0.2466, 0.2977], ["Ga", 0.7527, 0.007, 0.3003], ["Ga", 0.4988, 0.7445, 0.2996], ["Ga", 0.7427, 0.4965, 0.2993], ["P", 0.125, 0.125, 0.2628], ["As", 0.375, 0.375, 0.2628], ["P", 0.125, 0.625, 0.2628], ["As", 0.375, 0.875, 0.2628], ["P", 0.625, 0.125, 0.2628], ["As", 0.875, 0.375, 0.2628], ["P", 0.625, 0.625, 0.2628], ["As", 0.875, 0.875, 0.2628], ["Ga", 0.0044, 0.0, 0.2253], ["Ga", 0.2456, 0.25, 0.2253], ["Ga", 0.0044, 0.5, 0.2253], ["Ga", 0.2456, 0.75, 0.2253], ["Ga", 0.5044, 0.0, 0.2253], ["Ga", 0.7456, 0.25, 0.2253], ["Ga", 0.5044, 0.5, 0.2253], ["Ga", 0.7456, 0.75, 0.2253], ["P", 0.125, 0.375, 0.1877], ["As", 0.375, 0.125, 0.1877], ["P", 0.125, 0.875, 0.1877], ["As", 0.375, 0.625, 0.1877], ["P", 0.625, 0.375, 0.1877], ["As", 0.875, 0.125, 0.1877], ["P", 0.625, 0.875, 0.1877], ["As", 0.875, 0.625, 0.1877], ["Ga", 0.0044, 0.25, 0.1502], ["Ga", 0.2456, 0.0, 0.1502], ["Ga", 0.0044, 0.75, 0.1502], ["Ga", 0.2456, 0.5, 0.1502], ["Ga", 0.5044, 0.25, 0.1502], ["Ga", 0.7456, 0.0, 0.1502], ["Ga", 0.5044, 0.75, 0.1502], ["Ga", 0.7456, 0.5, 0.1502], ["P", 0.125, 0.125, 0.1126], ["As", 0.375, 0.375, 0.1126], ["P", 0.125, 0.625, 0.1126], ["As", 0.375, 0.875, 0.1126], ["P", 0.625, 0.125, 0.1126], ["As", 0.875, 0.375, 0.1126], ["P", 0.625, 0.625, 0.1126], ["As", 0.875, 0.875, 0.1126], ["Ga", 0.0036, 0.0024, 0.0763], ["Ga", 0.245, 0.2527, 0.0732], ["Ga", 0.0036, 0.5051, 0.0726], ["Ga", 0.2417, 0.755, 0.0747], ["Ga", 0.5015, 0.0045, 0.0728], ["Ga", 0.7432, 0.2529, 0.075], ["Ga", 0.504, 0.4996, 0.0774], ["Ga", 0.745, 0.7573, 0.0744], ["P", 0.135, 0.3904, 0.0341], ["As", 0.3719, 0.1306, 0.0336], ["P", 0.1194, 0.8835, 0.0374], ["As", 0.3873, 0.6344, 0.042], ["P", 0.6137, 0.3736, 0.0389], ["As", 0.8874, 0.1386, 0.0397], ["P", 0.6347, 0.89, 0.035], ["As", 0.8733, 0.6379, 0.0355], ["Ga", 0.0268, 0.249, 0.9998], ["Ga", 0.2224, 0.022, 0.9975], ["Ga", 0.9782, 0.7889, 0.9981], ["Ga", 0.2787, 0.512, 0.9997], ["Ga", 0.4726, 0.2863, 0.9957], ["Ga", 0.7709, 0.0169, 0.9993], ["Ga", 0.5269, 0.7425, 0.0028], ["Ga", 0.7259, 0.5133, 0.0054], ["O", 0.5334, 0.9813, 0.7897], ["O", 0.603, 0.2126, 0.8145], ["Nb", 0.7299, 0.2587, 0.8571], ["Nb", 0.2728, 0.7623, 0.8456], ["O", 0.4295, 0.3574, 0.5557], ["O", 0.0838, 0.9473, 0.6289], ["Nb", 0.7329, 0.4689, 0.4294], ["O", 0.778, 0.0869, 0.8529], ["O", 0.6114, 0.611, 0.9786], ["O", 0.2588, 0.7826, 0.8959], ["O", 0.9674, 0.2655, 0.9527], ["O", 0.3888, 0.6367, 0.8531], ["Nb", 0.307, 0.805, 0.7469], ["Nb", 0.0997, 0.1942, 0.9201], ["O", 0.2304, 0.1683, 0.6293], ["O", 0.9808, 0.2255, 0.6404], ["O", 0.4287, 0.3306, 0.4876], ["O", 0.1211, 0.6247, 0.3987], ["O", 0.0395, 0.048, 0.424], ["O", 0.1208, 0.7104, 0.835], ["Nb", 0.1251, 0.0929, 0.7551], ["O", 0.7622, 0.9037, 0.9122], ["O", 0.1898, 0.5285, 0.6718], ["O", 0.9152, 0.0042, 0.6721], ["Nb", 0.2853, 0.7666, 0.948], ["O", 0.3498, 0.6582, 0.7197], ["Nb", 0.5037, 0.5145, 0.8508], ["O", 0.471, 0.2714, 0.6193], ["O", 0.7028, 0.9551, 0.7112], ["O", 0.9672, 0.8426, 0.791], ["O", 0.3988, 0.4236, 0.9754], ["O", 0.895, 0.2828, 0.8316], ["Nb", 0.1127, 0.5517, 0.6241], ["Nb", 0.95, 0.8415, 0.6469], ["O", 0.8009, 0.2278, 0.6858], ["O", 0.1387, 0.0867, 0.6972], ["O", 0.3773, 0.6895, 0.5755], ["O", 0.212, 0.2359, 0.7508], ["O", 0.2662, 0.0009, 0.469], ["Nb", 0.5612, 0.9961, 0.7401], ["O", 0.6294, 0.38, 0.9495], ["O", 0.1409, 0.15, 0.9774], ["Nb", 0.7135, 0.9381, 0.8647], ["O", 0.3586, 0.1663, 0.8022], ["O", 0.7641, 0.6165, 0.7525], ["O", 0.0789, 0.1227, 0.802], ["O", 0.4288, 0.8155, 0.9703], ["Nb", 0.8662, 0.602, 0.7124], ["O", 0.5515, 0.9524, 0.8602], ["O", 0.8645, 0.9001, 0.9784], ["O", 0.0189, 0.7694, 0.9493], ["O", 0.0573, 0.3238, 0.8895], ["O", 0.1511, 0.7396, 0.7337], ["O", 0.6171, 0.1124, 0.3915], ["O", 0.4754, 0.8346, 0.4722], ["O", 0.1455, 0.6051, 0.576], ["O", 0.3973, 0.1262, 0.8741], ["O", 0.4791, 0.1887, 0.9545], ["Nb", 0.4253, 0.0456, 0.8297], ["O", 0.8329, 0.4118, 0.9829], ["O", 0.7376, 0.3134, 0.4157], ["O", 0.6023, 0.5759, 0.8943], ["O", 0.2478, 0.7466, 0.5067], ["O", 0.2248, 0.9191, 0.959], ["O", 0.6781, 0.422, 0.8398], ["O", 0.0136, 0.5504, 0.7263], ["O", 0.8782, 0.7464, 0.6883], ["O", 0.8477, 0.8329, 0.6131], ["Nb", 0.0895, 0.0964, 0.6513], ["Nb", 0.2848, 0.3134, 0.5154], ["O", 0.9677, 0.8472, 0.8758], ["O", 0.2413, 0.4722, 0.7572], ["O", 0.9769, 0.4574, 0.6262], ["Nb", 0.4331, 0.2418, 0.9097], ["O", 0.7394, 0.1431, 0.9668], ["O", 0.3963, 0.3878, 0.3948], ["O", 0.5913, 0.6069, 0.8115], ["O", 0.6418, 0.4394, 0.5499], ["O", 0.8681, 0.87, 0.3962], ["O", 0.212, 0.6448, 0.9756], ["O", 0.4122, 0.41, 0.8247], ["O", 0.1065, 0.1175, 0.8734], ["O", 0.1665, 0.2399, 0.4828], ["O", 0.6569, 0.4778, 0.4757], ["O", 0.4594, 0.3472, 0.7594], ["O", 0.2629, 0.242, 0.9212], ["Nb", 0.314, 0.2809, 0.6007], ["O", 0.7367, 0.3344, 0.6164], ["Nb", 0.7815, 0.2953, 0.9492], ["O", 0.2255, 0.9592, 0.7567], ["O", 0.4495, 0.4108, 0.8968], ["Nb", 0.6053, 0.2593, 0.7676], ["Nb", 0.8228, 0.0802, 0.711], ["O", 0.8893, 0.5166, 0.4191], ["Nb", 0.5274, 0.5258, 0.9361], ["O", 0.2487, 0.1868, 0.4111], ["Nb", 0.3064, 0.3367, 0.7836], ["Nb", 0.5326, 0.4489, 0.5113], ["Nb", 0.9439, 0.7602, 0.8293], ["Nb", 0.9351, 0.8917, 0.9244], ["O", 0.6275, 0.5465, 0.3989], ["O", 0.7168, 0.135, 0.7519], ["O", 0.8734, 0.599, 0.8188], ["O", 0.9559, 0.0832, 0.7406], ["Nb", 0.7327, 0.5328, 0.7988], ["O", 0.0567, 0.7009, 0.6393], ["O", 0.771, 0.8164, 0.8357], ["O", 0.1752, 0.3396, 0.8195], ["O", 0.0007, 0.0389, 0.9278], ["O", 0.4375, 0.5781, 0.5136], ["O", 0.3349, 0.7518, 0.7921], ["O", 0.2925, 0.7961, 0.4194], ["Nb", 0.3229, 0.8344, 0.4674], ["Nb", 0.1702, 0.1164, 0.4473], ["O", 0.6286, 0.181, 0.5607], ["O", 0.5055, 0.1448, 0.7309], ["Nb", 0.8571, 0.3426, 0.6496], ["O", 0.2421, 0.422, 0.6109], ["O", 0.7141, 0.39, 0.7681], ["Nb", 0.0555, 0.2459, 0.8416], ["O", 0.4007, 0.6265, 0.9335], ["O", 0.6012, 0.2249, 0.8872], ["O", 0.4418, 0.8886, 0.7239], ["O", 0.3059, 0.9305, 0.8351], ["O", 0.2506, 0.215, 0.5558], ["Nb", 0.1989, 0.5799, 0.72], ["O", 0.2275, 0.4612, 0.5225], ["Nb", 0.2823, 0.6315, 0.5439], ["O", 0.8127, 0.313, 0.8994], ["O", 0.8164, 0.4774, 0.6809], ["Nb", 0.5954, 0.31, 0.583]]}, "structure_after_r2scan": {"lattice_angstrom": [[11.115, 0.0, 0.0], [0.0, 11.115, 0.0], [0.0, 0.0, 37.005]], "sites_fractional": [["Ga", 0.979, 0.9715, 0.3802], ["Ga", 0.2863, 0.2893, 0.3752], ["Ga", 0.006, 0.529, 0.381], ["Ga", 0.2274, 0.7232, 0.3784], ["Ga", 0.5244, 0.0255, 0.3638], ["Ga", 0.7154, 0.2231, 0.373], ["Ga", 0.4984, 0.4783, 0.3712], ["Ga", 0.778, 0.7829, 0.3656], ["P", 0.1208, 0.38, 0.3435], ["As", 0.3651, 0.1292, 0.3358], ["P", 0.1239, 0.8711, 0.3417], ["As", 0.3766, 0.6255, 0.3397], ["P", 0.6235, 0.3642, 0.3338], ["As", 0.8799, 0.1238, 0.3418], ["P", 0.6214, 0.8714, 0.3346], ["As", 0.8732, 0.6195, 0.3363], ["Ga", 0.0072, 0.2515, 0.3029], ["Ga", 0.2382, 0.9943, 0.3009], ["Ga", 0.0069, 0.7504, 0.3009], ["Ga", 0.2434, 0.5003, 0.3025], ["Ga", 0.501, 0.2452, 0.2978], ["Ga", 0.7517, 0.006, 0.3003], ["Ga", 0.4985, 0.7437, 0.2993], ["Ga", 0.742, 0.4959, 0.2992], ["P", 0.125, 0.125, 0.2628], ["As", 0.375, 0.375, 0.2628], ["P", 0.125, 0.625, 0.2628], ["As", 0.375, 0.875, 0.2628], ["P", 0.625, 0.125, 0.2628], ["As", 0.875, 0.375, 0.2628], ["P", 0.625, 0.625, 0.2628], ["As", 0.875, 0.875, 0.2628], ["Ga", 0.0044, 0.0, 0.2253], ["Ga", 0.2456, 0.25, 0.2253], ["Ga", 0.0044, 0.5, 0.2253], ["Ga", 0.2456, 0.75, 0.2253], ["Ga", 0.5044, 0.0, 0.2253], ["Ga", 0.7456, 0.25, 0.2253], ["Ga", 0.5044, 0.5, 0.2253], ["Ga", 0.7456, 0.75, 0.2253], ["P", 0.125, 0.375, 0.1877], ["As", 0.375, 0.125, 0.1877], ["P", 0.125, 0.875, 0.1877], ["As", 0.375, 0.625, 0.1877], ["P", 0.625, 0.375, 0.1877], ["As", 0.875, 0.125, 0.1877], ["P", 0.625, 0.875, 0.1877], ["As", 0.875, 0.625, 0.1877], ["Ga", 0.0044, 0.25, 0.1502], ["Ga", 0.2456, 0.0, 0.1502], ["Ga", 0.0044, 0.75, 0.1502], ["Ga", 0.2456, 0.5, 0.1502], ["Ga", 0.5044, 0.25, 0.1502], ["Ga", 0.7456, 0.0, 0.1502], ["Ga", 0.5044, 0.75, 0.1502], ["Ga", 0.7456, 0.5, 0.1502], ["P", 0.125, 0.125, 0.1126], ["As", 0.375, 0.375, 0.1126], ["P", 0.125, 0.625, 0.1126], ["As", 0.375, 0.875, 0.1126], ["P", 0.625, 0.125, 0.1126], ["As", 0.875, 0.375, 0.1126], ["P", 0.625, 0.625, 0.1126], ["As", 0.875, 0.875, 0.1126], ["Ga", 0.0056, 0.0003, 0.0767], ["Ga", 0.2473, 0.2487, 0.0731], ["Ga", 0.0052, 0.5013, 0.0733], ["Ga", 0.2442, 0.7517, 0.0749], ["Ga", 0.501, 0.0028, 0.0731], ["Ga", 0.7445, 0.2503, 0.0755], ["Ga", 0.5063, 0.4973, 0.0775], ["Ga", 0.7454, 0.7532, 0.0749], ["P", 0.1321, 0.3825, 0.0339], ["As", 0.3742, 0.1267, 0.0329], ["P", 0.1196, 0.8777, 0.0379], ["As", 0.387, 0.6283, 0.0416], ["P", 0.614, 0.3684, 0.0395], ["As", 0.8843, 0.1312, 0.04], ["P", 0.6298, 0.88, 0.0356], ["As", 0.872, 0.6295, 0.0363], ["Ga", 0.0231, 0.2376, 0.0003], ["Ga", 0.223, 0.0129, 0.998], ["Ga", 0.9778, 0.7787, 0.0002], ["Ga", 0.2763, 0.5028, 0.0006], ["Ga", 0.4832, 0.2781, 0.9929], ["Ga", 0.7666, 0.0024, 0.0016], ["Ga", 0.5269, 0.7314, 0.0015], ["Ga", 0.726, 0.5048, 0.0057], ["O", 0.5164, 0.9412, 0.7892], ["O", 0.5879, 0.166, 0.816], ["Nb", 0.7148, 0.2176, 0.8582], ["Nb", 0.2589, 0.7259, 0.8469], ["O", 0.4158, 0.2865, 0.5604], ["O", 0.0703, 0.8868, 0.6321], ["Nb", 0.737, 0.4647, 0.4295], ["O", 0.7639, 0.0469, 0.8565], ["O", 0.6083, 0.595, 0.9775], ["O", 0.2524, 0.7611, 0.8964], ["O", 0.9565, 0.2464, 0.9535], ["O", 0.3758, 0.6017, 0.8545], ["Nb", 0.2883, 0.7641, 0.7476], ["Nb", 0.0838, 0.1676, 0.9208], ["O", 0.2178, 0.107, 0.6301], ["O", 0.9677, 0.1659, 0.6398], ["O", 0.4309, 0.2957, 0.4909], ["O", 0.1202, 0.6234, 0.3983], ["O", 0.043, 0.0356, 0.4232], ["O", 0.1046, 0.6736, 0.8398], ["Nb", 0.1066, 0.0504, 0.7567], ["O", 0.7444, 0.8662, 0.9158], ["O", 0.1827, 0.4907, 0.6708], ["O", 0.8993, 0.9496, 0.674], ["Nb", 0.2862, 0.7555, 0.948], ["O", 0.3378, 0.6157, 0.7216], ["Nb", 0.489, 0.4766, 0.8519], ["O", 0.4596, 0.2115, 0.6226], ["O", 0.6834, 0.9103, 0.7113], ["O", 0.9511, 0.7974, 0.7937], ["O", 0.3937, 0.4122, 0.9754], ["O", 0.8756, 0.2446, 0.8321], ["Nb", 0.1023, 0.5013, 0.6232], ["Nb", 0.9294, 0.7882, 0.6478], ["O", 0.7912, 0.1776, 0.6857], ["O", 0.1216, 0.0401, 0.6987], ["O", 0.3621, 0.674, 0.5775], ["O", 0.1951, 0.1925, 0.7522], ["O", 0.2699, 0.9748, 0.4676], ["Nb", 0.5421, 0.9538, 0.7394], ["O", 0.6108, 0.3493, 0.9542], ["O", 0.1331, 0.1352, 0.9775], ["Nb", 0.6997, 0.8963, 0.8677], ["O", 0.3452, 0.1281, 0.8028], ["O", 0.756, 0.5592, 0.7525], ["O", 0.0602, 0.0841, 0.8031], ["O", 0.4353, 0.8027, 0.9669], ["Nb", 0.8535, 0.5477, 0.7117], ["O", 0.5384, 0.9134, 0.8611], ["O", 0.8588, 0.8842, 0.9807], ["O", 0.0113, 0.7515, 0.951], ["O", 0.0362, 0.2934, 0.8888], ["O", 0.1362, 0.698, 0.7317], ["O", 0.6176, 0.1103, 0.392], ["O", 0.4785, 0.8078, 0.475], ["O", 0.1471, 0.5598, 0.5777], ["O", 0.3835, 0.0888, 0.8746], ["O", 0.4582, 0.1648, 0.9543], ["Nb", 0.414, 0.008, 0.8305], ["O", 0.8241, 0.4066, 0.979], ["O", 0.7438, 0.311, 0.415], ["O", 0.592, 0.5382, 0.894], ["O", 0.2543, 0.7088, 0.5059], ["O", 0.2257, 0.9066, 0.96], ["O", 0.658, 0.3799, 0.8405], ["O", 0.0038, 0.5055, 0.7254], ["O", 0.8561, 0.6946, 0.6891], ["O", 0.8277, 0.7884, 0.6138], ["Nb", 0.0782, 0.0399, 0.6522], ["Nb", 0.2817, 0.273, 0.5193], ["O", 0.9454, 0.8161, 0.8777], ["O", 0.2281, 0.4279, 0.7564], ["O", 0.9693, 0.3986, 0.6247], ["Nb", 0.4168, 0.2112, 0.9091], ["O", 0.7299, 0.1268, 0.9689], ["O", 0.3952, 0.3852, 0.3959], ["O", 0.5793, 0.5666, 0.8118], ["O", 0.6357, 0.3567, 0.5478], ["O", 0.8655, 0.8673, 0.3957], ["O", 0.2123, 0.6375, 0.9764], ["O", 0.395, 0.3732, 0.8255], ["O", 0.0908, 0.0868, 0.874], ["O", 0.1682, 0.2084, 0.4845], ["O", 0.6576, 0.4613, 0.4765], ["O", 0.4455, 0.3038, 0.7606], ["O", 0.2461, 0.2169, 0.9192], ["Nb", 0.3017, 0.226, 0.6028], ["O", 0.726, 0.2749, 0.6157], ["Nb", 0.7725, 0.2765, 0.9504], ["O", 0.2058, 0.9156, 0.7593], ["O", 0.4355, 0.3811, 0.8979], ["Nb", 0.5903, 0.2126, 0.7687], ["Nb", 0.8077, 0.032, 0.7113], ["O", 0.8919, 0.5135, 0.4192], ["Nb", 0.5175, 0.5036, 0.9379], ["O", 0.2538, 0.1773, 0.412], ["Nb", 0.2925, 0.2949, 0.7842], ["Nb", 0.5406, 0.409, 0.5101], ["Nb", 0.927, 0.7188, 0.8325], ["Nb", 0.9205, 0.8662, 0.9265], ["O", 0.6283, 0.5402, 0.4], ["O", 0.6996, 0.0893, 0.7521], ["O", 0.8554, 0.5572, 0.8214], ["O", 0.9378, 0.0375, 0.7422], ["Nb", 0.7184, 0.4882, 0.8003], ["O", 0.027, 0.6417, 0.6386], ["O", 0.7541, 0.7741, 0.8384], ["O", 0.1596, 0.3017, 0.8196], ["O", 0.9844, 0.0158, 0.9289], ["O", 0.443, 0.5319, 0.5236], ["O", 0.3119, 0.709, 0.7929], ["O", 0.3071, 0.7746, 0.4194], ["Nb", 0.327, 0.8081, 0.4679], ["Nb", 0.1761, 0.0952, 0.4464], ["O", 0.6067, 0.1013, 0.5662], ["O", 0.489, 0.1033, 0.7303], ["Nb", 0.8487, 0.2882, 0.6477], ["O", 0.2324, 0.3668, 0.6142], ["O", 0.6992, 0.3403, 0.7706], ["Nb", 0.0384, 0.2113, 0.8423], ["O", 0.3974, 0.6089, 0.9335], ["O", 0.5847, 0.1917, 0.8882], ["O", 0.4198, 0.8484, 0.724], ["O", 0.2947, 0.8922, 0.8349], ["O", 0.2249, 0.1752, 0.5579], ["Nb", 0.1885, 0.5373, 0.7192], ["O", 0.2303, 0.4217, 0.5261], ["Nb", 0.2854, 0.5997, 0.5446], ["O", 0.7944, 0.2812, 0.9], ["O", 0.8096, 0.4212, 0.6801], ["Nb", 0.5793, 0.238, 0.5847]]}, "definitions": "The barrier for holes is the channel's valence edge less the insulator's, and that for electrons is the insulator's conduction edge less the channel's. By our own rule, the glass's valence edge passes over one filled level for every 20 anions, which in oxides usually puts it 0.2 to 0.7 eV under the highest, and with nitrogen can put it further. Its conduction edge passes over up to as many empty levels that are spread over fewer than ten atoms.", "run_times": ["r²SCAN and HSE06 on the channel's crystal in our DFT code (8 atoms): 49 s on 16 vCPUs (AMD EPYC).", "melt, quench and vibrations of the glass with PET-MAD, 6 runs (98 atoms): 1,696 to 1,790 s each on 4 vCPUs (Intel Xeon).", "r²SCAN relaxation of the glass in our DFT code, 6 runs (98 atoms): 217 to 749 s each on 16 vCPUs (AMD EPYC, Intel Xeon).", "levels of the glass in our DFT code, once with HSE06 and twice with dielectric-dependent PBE0, 6 runs (98 atoms): 242 to 459 s each on 16 vCPUs (AMD EPYC).", "melt and quench of the insulator on the channel with PET-MAD, 10 runs (219 atoms): 1,063 to 2,668 s each on 16 vCPUs (AMD EPYC).", "r²SCAN relaxation of the stack in our DFT code, 10 runs (219 atoms): 267 to 671 s each on 16 vCPUs (AMD EPYC, Intel Xeon)."]}